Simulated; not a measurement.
{"material": "amorphous B₇₀Si₂₂Na₈ oxide", "nominal_atomic_percent": {"B": 27.67, "Na": 3.16, "O": 60.47, "Si": 8.7}, "how_its_cells_were_made": "The learned potential PET-MAD-S 1.6 cooled 6 melts of about 98 atoms (starting temperature 3500 to 4300 K) at 95 to 120 K/ps, with its pressure corrected to DFT's, to 45% of their starting temperature, and then to 300 K in a few ps. VASP, in r²SCAN+rVV10 without spin, then relaxed each glass's atoms and volume at 0 K. Springs kept the hot anions from pairing. So fast a quench leaves more disorder than a real glass has, and the composition may really crystallise or unmix.", "cell": "Number 2 of 6. One cell's values scatter about the glass's.", "atoms_in_the_cell": {"B": 27, "Na": 3, "O": 58, "Si": 8}, "structure": {"method": "A learned potential's quench, last relaxed in r²SCAN+rVV10 by our DFT code.", "cubic_cell_side_angstrom": 10.769, "positions_angstrom": {"B": [[2.81, 4.04, 9.02], [7.23, 4.2, 6.63], [0.52, 4.02, 1.33], [8.02, 8.35, 0.86], [8.41, 8.8, 6.09], [5.14, 6.26, 3.97], [4.58, 2.38, 8.62], [9.12, 3.5, 1.94], [0.53, 2.98, 9.82], [7.13, 6.56, 2.44], [7.13, 2.17, 2.12], [9.52, 6.27, 3.05], [1.51, 8.77, 0.39], [4.31, 0.34, 7.5], [6.98, 8.25, 7.86], [0.86, 6.39, 4.12], [1.86, 10.31, 4.46], [8.14, 0.06, 0.99], [7.9, 6.52, 6.49], [1.32, 7.48, 6.25], [5.15, 5.32, 6.27], [2.49, 2.05, 4.35], [0.78, 6.54, 1.7], [10.58, 9.49, 5.48], [5.02, 0.04, 5.1], [9.37, 7.28, 9.81], [10.76, 8.99, 9.19]], "Na": [[10.44, 3.68, 4.75], [1.47, 1.89, 7.26], [1.95, 1.05, 0.04]], "O": [[8.08, 5.19, 6.22], [9.23, 0.31, 0.21], [10.04, 10.01, 8.63], [4.44, 9.05, 2.49], [10.08, 6.7, 1.91], [8.85, 8.31, 10.55], [1.48, 6.67, 2.98], [0.57, 10.46, 4.89], [7.28, 1.06, 1.35], [5.92, 4.42, 6.96], [7.34, 7.27, 1.3], [8.49, 7.48, 5.72], [10.39, 3.75, 2.42], [4.29, 9.85, 7.99], [4.79, 0.71, 6.28], [0.16, 1.57, 9.36], [0.68, 2.93, 0.51], [2.63, 0.62, 4.21], [4.13, 3.6, 8.99], [4.62, 9.64, 10.65], [6.34, 8.63, 9.0], [2.09, 7.54, 7.37], [0.34, 8.43, 6.12], [4.06, 0.78, 1.64], [1.2, 7.55, 0.75], [8.35, 1.21, 8.69], [5.83, 6.35, 2.81], [4.22, 6.08, 6.87], [8.24, 2.78, 2.68], [5.48, 5.36, 4.94], [3.95, 7.53, 9.14], [7.8, 9.58, 1.44], [5.87, 2.64, 2.36], [3.7, 1.37, 8.23], [8.85, 6.04, 9.81], [10.39, 7.67, 8.98], [1.48, 6.48, 5.36], [4.88, 9.45, 5.06], [4.11, 7.1, 4.23], [7.72, 2.93, 6.83], [1.64, 2.63, 5.14], [1.05, 5.22, 1.11], [3.48, 2.63, 3.52], [1.85, 3.11, 9.21], [8.16, 6.09, 3.21], [10.3, 5.97, 4.16], [1.06, 9.36, 9.98], [10.33, 3.92, 9.37], [2.3, 9.7, 1.1], [5.38, 0.75, 4.0], [2.4, 9.07, 4.29], [7.69, 3.78, 9.24], [7.52, 9.21, 7.05], [9.23, 9.72, 5.51], [8.73, 4.03, 0.76], [7.12, 6.92, 7.56], [5.88, 2.0, 8.63], [2.53, 5.35, 8.79]], "Si": [[8.96, 4.46, 9.98], [4.65, 1.7, 2.89], [3.22, 6.59, 8.04], [3.89, 9.96, 1.3], [4.77, 8.91, 9.23], [3.95, 8.66, 3.98], [9.64, 0.61, 9.43], [7.41, 2.46, 8.36]]}}, "density": {"method": "The volume that VASP's r²SCAN+rVV10 gave after the learned potential's quench.", "known_error": "It was 4% from the measured density (root mean square) in 45 oxide glasses and dense films.", "g_per_cm3": 2.01}, "thermal_conductivity": {"method": "Calculated by the harmonic theory of Allen and Feldman, in r²SCAN+rVV10 without spin, by our plane-wave PAW DFT code. That relaxed the cell's atoms again at its volume, to 0.003 eV/Å, and found its force constants by perturbation theory, at 500 eV and Γ. They were interpolated to 4×4×4 wavevectors, with the long-ranged forces of the Born charges. A mode's diffusivity sums its couplings to the others by the heat flux, and we gave that sum's delta function a Gaussian's standard deviation of 2 meV, which is four spacings of the lower half of the modes. The modes have Bose–Einstein statistics, and the structure is frozen at every temperature. Anharmonicity, the long free paths of sound waves, any electrons' heat and a film's interfaces are left out.", "known_error": "It usually reads low, and it failed its check on films. For about 55 bulk oxide glasses at room temperature, it gave a median 0.8 of the measured value, and 0.65 to 1.1 for eight in ten. About a quarter of those were measured as diffusivities, which we multiplied by our own heat capacities. For 19 oxide and nitride films the median was 0.8 too, but that range was 0.5 to 1.6, and it predicted the changes between one laboratory's films no better than assuming none. In–Zn and In–Ga–Zn oxides read 0.45 to 0.75, and no oxide of Hf or Zr could be checked. Other temperatures are nearly unchecked, and the cold values can be much lower still, as Si₃N₄'s was at 100 K.", "cautions": ["Some of these results are doubtful; see the notes after them."], "at_300_k_w_per_m_k": 0.646, "along_x_y_and_z_at_300_k_w_per_m_k": [0.709, 0.65, 0.578], "by_temperature_w_per_m_k": {"100 K": 0.331, "150 K": 0.44, "200 K": 0.524, "250 K": 0.591, "300 K": 0.646, "400 K": 0.732, "500 K": 0.794, "600 K": 0.841}, "notes_on_the_results": {"cautions": ["In this cell, some interpolated modes away from Γ are imaginary, and are left out."]}}, "dielectric_response": {"method": "Perturbation theory in r²SCAN+rVV10 by our DFT code, on a shifted 2×2×2 mesh, with the ions' part from the harmonic modes at Γ. One soft mode can dominate that part in a cell.", "known_error": "These weren't themselves checked against measurements. In 356 oxide cells both constants were a median 2% above those of a method in VASP, whose static constant erred by about 25% against measured oxides. That one was 1.6 to 1.8 times too high for five of nine films with much La or Zr, and only 0.4 to 0.6 of the four highest measured constants, those of Nb₂O₅, SrTa₂O₆, LaLuO₃ and a bismuth borate.", "electronic_dielectric_constant": 2.16, "static_dielectric_constant": 4.02, "mean_born_charges_e": {"B": 2.18, "Na": 1.11, "O": -1.52, "Si": 3.28}}, "run_times": ["r²SCAN+rVV10 relaxation, perturbation theory with a field and Allen–Feldman sums in our DFT code (96 atoms): 399 s on 16 vCPUs (AMD EPYC)."]}